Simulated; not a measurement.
{"formula": "Ba2As6O11", "space_group": "P1", "property": "band gap", "method": {"name": "HSE06, without phonons or spin–orbit coupling, but for the values that name the coupling", "program": "dft"}, "notes": ["HSE06's band edges were sought on its k-mesh, at points where the ground state's bands lie at or near their edges, and where its own levels pointed to a narrower gap. So a place that symmetry doesn't fix is usually taken from those bands, and is only rough.", "Coordinates of k are in the reciprocal axes of the conventional cell."], "values": {"band_gap_eV": 4.49, "gap_type": "indirect", "valence_top_at": "zone-boundary point k = (0.5, 0, 0)", "conduction_bottom_at": "Γ", "least_direct_gap_eV": 4.62, "least_direct_gap_at": "near k = (0.26, 0.07, −0.24)", "band_gap_with_spin_orbit_eV": 4.49}, "structure": {"cell": {"a": 5.278, "b": 7.129, "c": 9.105, "alpha": 71.04, "beta": 86.42, "gamma": 82.83}, "sites": [["Ba", "1a", 0, 0, 0], ["Ba", "1a", 0.4692, 0.6168, 0.8624], ["As", "1a", 0.0404, 0.897, 0.5439], ["As", "1a", 0.4887, 0.7026, 0.3467], ["As", "1a", 0.499, 0.1804, 0.2658], ["As", "1a", 0.507, 0.166, 0.7059], ["As", "1a", 0.969, 0.4379, 0.1805], ["As", "1a", 0.9818, 0.4286, 0.6164], ["O", "1a", 0.1142, 0.9579, 0.7], ["O", "1a", 0.2365, 0.71, 0.2395], ["O", "1a", 0.2379, 0.2655, 0.1332], ["O", "1a", 0.2361, 0.3325, 0.7545], ["O", "1a", 0.3532, 0.7672, 0.5164], ["O", "1a", 0.5249, 0.9853, 0.881], ["O", "1a", 0.597, 0.9484, 0.2354], ["O", "1a", 0.7231, 0.3052, 0.1222], ["O", "1a", 0.7378, 0.3207, 0.753], ["O", "1a", 0.9052, 0.6612, 0.6535], ["O", "1a", 0.964, 0.62, 0.0066]], "relaxed_in": "r²SCAN", "starting_structure": "a calculated one from the Alexandria database"}, "ground_state": {"method": "r²SCAN", "program": "dft", "energy_above_hull_meV_per_atom": 0, "band_gap_eV": 3.69, "magnetic_order": "none"}, "notes_on_the_results": {"notes": ["Spin–orbit coupling doesn't change the gap in r²SCAN on this structure, and so is taken not to change HSE06's."], "on_the_method": {"known_error": "In our tests on crystals other than halides to which it gave 4 to 6 eV, HSE06 missed 14 measured band gaps by 0.4 eV on average, nearly always too narrow, and 28 edges of absorption by as much, either way."}}, "run_times": {"this_property": ["HSE06 single point with band energies (19 atoms, 18 k-points, bands at 7 k-points): 46 s on 16 vCPUs (AMD EPYC).", "r²SCAN+SOC single point with band energies (19 atoms, 36 k-points, with a search for the band edges over many further k-points): 2.0 min on 16 vCPUs (AMD EPYC).", "Together these used 44 vCPU-minutes.", "Of these, the runs added for a study of the band edges with spin–orbit coupling (methods run: r²SCAN+SOC) used 31 vCPU-minutes.", "A calculation may also rest on runs that weren't added for it."]}}